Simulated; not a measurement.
{"formula": "C12H20CoN6O8S2", "space_group": "C2/m", "property": "Bader charges", "method": {"name": "r²SCAN+rVV10, with Bader's analysis of the density", "program": "our DFT code", "known_error": "In our tests on over 100 crystals, our DFT code's and VASP's mean charges of an element differed by 0.01 e in the median, and by about 0.3 e at most, in perchlorates, where our DFT code's match a calculation with all the electrons."}, "notes": ["Sites are numbered by element in the order of the structure's list, and are given only where an element's atoms differ by 0.05 e or more.", "A Bader charge is not an oxidation state: in a salt it's usually smaller, and in an alloy it also counts how the atoms share the space.", "Our own script averages the atoms' charges, and gives any maximum of the density on a bond between two like atoms of a non-metal or metalloid to those atoms.", "The remaining notes are on the crystal's structure and ground state.", "Without a U, the gap in r²SCAN+rVV10 of a compound with moments on an open d shell can be several times too narrow.", "r²SCAN+rVV10 can choose the wrong magnetic order, or give one to a crystal that really has none."], "caution": "The crystal's structure or ground state is in some doubt; see the notes after the results.", "structure": {"cell": {"a": 16.73, "b": 6.512, "c": 9.972, "beta": 112.3}, "sites": [["Co", "2a", 0, 0, 0], ["C", "4i", 0.1047, 0, 0.4606], ["C", "4i", 0.1845, 0, 0.5921], ["C", "4i", 0.2049, 0, 0.179], ["C", "4i", 0.2466, 0, 0.847], ["C", "4i", 0.2665, 0, 0.5912], ["C", "4i", 0.3278, 0, 0.8448], ["O", "4i", 0.0993, 0, 0.7257], ["O", "4i", 0.4138, 0, 0.7098], ["O", "8j", 0.0314, 0.2339, 0.8825], ["N", "4i", 0.1288, 0, 0.1295], ["N", "4i", 0.1757, 0, 0.7227], ["N", "4i", 0.3374, 0, 0.716], ["H", "4i", 0.1193, 0, 0.3632], ["H", "4i", 0.2357, 0, 0.947], ["H", "4i", 0.2793, 0, 0.4924], ["H", "4i", 0.3856, 0, 0.9425], ["H", "8j", 0.0151, 0.32, 0.1838], ["H", "8j", 0.0639, 0.1794, 0.8269], ["H", "8j", 0.0656, 0.1345, 0.4607], ["S", "4i", 0.3099, 0, 0.246]], "relaxed_in": "r²SCAN+rVV10", "starting_structure": "a measured one from the Crystallography Open Database"}, "values": {"mean_charges_e": {"Co": 1.47, "C": 0.4, "O": -0.95, "N": -0.94, "H": 0.33, "S": 0.15}, "charges_of_unlike_sites_e": {"C1": 0.01, "C2": 0.48, "C3": 0.49, "C4": 0.49, "C5": 0.46, "C6": 0.49, "O1": -0.64, "O2": -0.65, "O3": -1.25, "N1": -1.44, "N2": -0.68, "N3": -0.71, "H1": 0.08, "H2": 0.17, "H3": 0.17, "H4": 0.21, "H5": 0.63, "H6": 0.63, "H7": 0.08}, "mean_basin_volumes_Å3": {"Co": 9.1, "C": 9.9, "O": 16.6, "N": 12.2, "H": 4.3, "S": 32.0}}, "ground_state": {"method": "r²SCAN+rVV10", "program": "our DFT code", "energy_above_hull_meV_per_atom": 340, "magnetic_order": "ferromagnetic", "kind_of_order_is_decided_in_this_method": false}, "notes_on_the_results": {"notes": ["The basins leave out 4% of the cell, where the density is under 0.001 electrons per bohr³.", "The remaining notes are on the crystal's structure and ground state.", "Its volume ends 7% smaller than in the measured structure from which it began. The calculation leaves out thermal and zero-point expansion.", "The magnetic order is undecided, since the lowest states are too close to rank with confidence."]}, "run_times": {"this_property": ["Our DFT code, r²SCAN+rVV10 single point with Bader charges (49 atoms, 100 k-points, spin-polarised): 3.2 min on 16 vCPUs (Intel Xeon)."]}}